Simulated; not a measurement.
{"formula": "BaPdIn2", "space_group": "Cmcm", "property": "electric field gradients and quadrupole couplings", "method": {"name": "r²SCAN", "program": "our DFT code", "known_error": "In our tests on 74 crystals, 83 quadrupole couplings of various elements lay typically 10% from the measured ones, and within 25% four times in five, though small ones can be far off."}, "notes": ["The gradients are for atoms at rest. Vzz is the tensor's principal value of largest size. A coupling is the size of eQVzz/h, for the isotope's tabulated quadrupole moment Q (Stone, IAEA, INDC(NDS)-0833, 2021).", "Spin–orbit coupling is left out, which can move the gradients at and beside In. In our tests it moved some heavy elements' by next to nothing, and Bi's in Bi₂Se₃ by over half.", "The gradient at Pd is what is left of large parts that cancel. In our repeats of gradients over 0.3 × 10²¹ V/m² that passed our other checks, our DFT code's and VASP's sizes differed by over a quarter at 3 of 36 sites of Pd and 12 of 55 of Pt."], "caution": "Some of these results are doubtful; see the notes after them.", "structure": {"cell": {"a": 4.571, "b": 11.886, "c": 8.051}, "sites": [["Ba", "4c", 0, 0.0471, 0.25], ["Pd", "4c", 0, 0.7756, 0.25], ["In", "8f", 0, 0.3315, 0.0575]], "relaxed_in": "r²SCAN", "starting_structure": "a calculated one from the Materials Project"}, "values": {"sites": {"Ba": {"Vzz_1e21_V_per_m2": 9.93, "asymmetry": 0.56, "isotope": "137Ba", "quadrupole_coupling_size_MHz": 56.6, "highest_NQR_line_MHz": 29.8}, "Pd": {"Vzz_1e21_V_per_m2": 7.67, "asymmetry": 0.17, "isotope": "105Pd", "quadrupole_coupling_size_MHz": 122, "highest_NQR_line_MHz": 36.5}, "In": {"Vzz_1e21_V_per_m2": 8.73, "asymmetry": 0.15, "Vzz_axis": "at 68° to its shortest bond (to Pd)", "isotope": "115In", "quadrupole_coupling_size_MHz": 163, "highest_NQR_line_MHz": 27.1}}}, "ground_state": {"method": "r²SCAN", "program": "our DFT code", "energy_above_hull_meV_per_atom": 0, "magnetic_order": "none"}, "notes_on_the_results": {"notes": ["Among the atoms of In, Vzz lies along 2 different directions.", "By Löwdin's projections, In's p orbital along the axis of Vzz holds 0.66 electrons, and the two across it 0.71 each on average. These counts move charge from anions to cations, so they compare only between sites with like neighbours, and to about 0.03 electron. In our tests an imbalance of under 0.2 electron followed the gradient poorly.", "At Ba and Pd, a coarser mesh of k-points may change the gradient by up to a quarter, or by 0.04 × 10²¹ V/m² where it is small."]}, "run_times": {"this_property": ["Our DFT code, r²SCAN single point with electric field gradients, 2 runs (8 atoms): 14 s (864 k-points) and 19 s (1,944 k-points) on 16 vCPUs (AMD EPYC).", "Our DFT code, r²SCAN single point (8 atoms, 480 k-points): 35 s on 4 vCPUs (AMD EPYC).", "Together these used 11 vCPU-minutes."]}}